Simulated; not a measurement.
{"formula": "Sc2AgAl", "space_group": "P4/mmm", "property": "optical response and colour of a metal", "method": {"name": "r²SCAN", "program": "dft", "known_error": "In our tests on 21 metals, its reflectance near 633 nm missed the measured one by 4 percentage points in the median, but by 19 to 28 in copper, TiN and AuAl₂, and in an earlier test by 38 in VN."}, "notes": ["The spectrum is that of independent particles, without local fields or spin–orbit coupling. The free electrons' damping isn't calculated, but taken as 0.1 eV. The transitions between bands are smeared by 0.1 eV, and their lifetimes, which would smooth peaks and dips, are left out.", "A reflectance is a flat surface's at normal incidence, and the colour is that of its mirror reflection in daylight. They and ε are means over polarisations. The film is free-standing and has that mean ε, and the sunlight is AM1.5G. The sphere is far smaller than the wavelength, and a value for a range is a mean over photon energy.", "r²SCAN puts the filled d bands of Ag too high, so any transitions from them begin too low, in a true metal by some tenths of an eV.", "The lowest plasmon is taken as the first energy at which ε₁ rises through zero with an ε₂ under 2, or under 5 if that zero is sharp. The strongest peak of energy loss can lie far higher. Over 8 eV ε₁ often grazes zero, so the plasmon can be many eV wide, and another zero could have counted. Its energy hasn't been tested against measurement."], "values": {"unscreened_plasma_energy_of_free_electrons_eV": 3.92, "least_unscreened_plasma_energy_over_polarisations_eV": 3.81, "polarisation_of_plasmon_and_onset": "none, as they are those of the mean ε", "lowest_plasmon_eV": 12.53, "interband_onset_eV": null, "reflectance_percent": {"450 nm": 48, "550 nm": 53, "633 nm": 61, "650 nm": 61}, "permittivity_at_633_nm": {"ε1": -6.9, "ε2": 19}, "interband_ε2": {"0.5 eV": 26, "0.75 eV": 28, "1 eV": 29, "1.25 eV": 25, "1.5 eV": 26, "2 eV": 17, "3 eV": 9.1, "5 eV": 7.1}, "plasmonic_quality_−ε1/ε2_at_633_nm": 0.37, "colour_CIELAB": {"L*": 79, "a*": 3, "b*": 6, "C*": 7}, "sunlight_absorbed_by_an_opaque_piece_percent": 44, "daylight_through_a_10_nm_film_percent": 30, "width_of_hyperbolic_range_eV": 0.0, "absorption_of_a_small_sphere_in_water_um2_per_um3": {"400 to 700 nm": 21, "700 to 1350 nm": 5.1}, "mean_interband_ε2_from_800_to_2500_nm": 27}, "structure": {"cell": {"a": 3.324, "c": 7.136}, "sites": [["Sc", "2g", 0, 0, 0.2485], ["Ag", "1c", 0.5, 0.5, 0], ["Al", "1d", 0.5, 0.5, 0.5]], "relaxed_in": "r²SCAN", "starting_structure": "a calculated one from the Alexandria database"}, "ground_state": {"method": "r²SCAN", "program": "dft", "energy_above_hull_meV_per_atom": 2, "magnetic_order": "none"}, "notes_on_the_results": {"notes": ["The free electrons' plasma energy is 3.92 eV (3.8 across c and 4.1 along c). The mean ε₁ first rises through zero at 0.80 eV, but with an ε₂ of 31 that is too damped to count as a plasmon. The lowest zero that is sharp, or has little loss, is the plasmon at 12.53 eV.", "Up to 8 eV, the mean ε₂ of the transitions between bands has local peaks of 29 at 0.7 eV, 29 at 1.6 eV and 10 at 5.9 eV. It is already over 1 at 0.3 eV, the lowest energy that is looked at, so no onset is given. A clear window, in which it stays under 1 just above the plasmon, is looked for only where the plasmon lies under 5 eV.", "At 633 nm, depending on the polarisation, it reflects 59% across c and 66% along c, a contrast of 7 points.", "The absorption of a small sphere of it in water has no strong, clear peak between 0.5 and 5 eV, but rises to 52 μm² per μm³ by 5 eV. The sphere's plasmon needs ε₁ near −3.5 and a small ε₂.", "From 2.80 eV to 3.76 eV, ε₁ is negative for one polarisation and positive for another, and that is the widest of several such stretches. But to count as hyperbolic it has to be larger in size than ε₂ in both, and no such range is 0.05 eV wide. Within that stretch it comes nearest at 3.46 eV, where ε is −1.5 + 7.1i across c and 1.7 + 8.1i along c."]}, "run_times": {"this_property": ["r²SCAN single point with independent-particle optics (4 atoms, 726 k-points, 34 empty bands, k·p interpolation between the k-points): 2.8 min on 4 vCPUs (AMD EPYC)."]}}